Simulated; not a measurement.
{"formula": "CsMnBr3", "space_group": "P6_3/mmc", "property": "the elastic constants, and the bulk, shear and Young's moduli", "method": {"name": "small strains, starting from the crystal as relaxed in r²SCAN+U+rVV10 (U = 1.7 eV on Mn)", "program": "our DFT code", "run_in": "r²SCAN+U+rVV10", "as_run": ["Our DFT code strained the relaxed crystal, in r²SCAN+U+rVV10."], "in_general": "The cell is strained slightly along each independent direction, its atoms are relaxed, and the elastic constants are read from the stresses, in the ground state's own method and magnetic order. The moduli are Hill's means for a dense polycrystal at 0 K. They say how a perfect crystal gives at first, and nothing of when it yields or breaks. Our DFT code, VASP or ABINIT gives the forces and stresses, and our own scripts fit the constants to them. Outside our DFT code they also relax the atoms, and they correct VASP's stress for its cutoff."}, "caution": "Some of these results are doubtful; see the notes after them.", "values": {"bulk_modulus_in_GPa": 19, "shear_modulus_in_GPa": 8, "Young's_modulus_in_GPa": 22}, "structure": {"cell": {"a": 7.566, "c": 6.44}, "sites": [["Cs", "2c", "1/3", "2/3", 0.25], ["Mn", "2a", 0, 0, 0], ["Br", "6h", 0.8358, 0.6716, 0.25]], "relaxed_in": "r²SCAN+U+rVV10 (U = 1.7 eV on Mn)", "starting_structure": "a measured one from the Crystallography Open Database"}, "notes_on_the_results": {"notes": ["Our DFT code strained the relaxed crystal, in r²SCAN+U+rVV10.", "Elastic constants in GPa (atoms relaxed under strains of about 1%, x along a and y in the plane of a and b, averaged over magnetic domains): C₁₁ = 35.0, C₁₂ = 11.9, C₁₃ = 7.1, C₃₃ = 46.0, C₄₄ = 4.1.", "A polycrystal, by Hill's mean: bulk modulus 18.6 GPa, shear modulus 8.5 GPa, Young's modulus 22.1 GPa, Poisson's ratio 0.30. The crystal is so anisotropic that the mean is only a rough guide, since Reuss's and Voigt's bounds put the shear modulus between 7.0 and 10.0 GPa."]}, "run_times": {"this_calculation": ["Our DFT code, r²SCAN+U+rVV10 relaxation in a fixed cell for the elastic constants, 7 runs (20 atoms, 36 k-points, spin-polarised): from 35 s (2 steps) to 2.7 min (4 steps) on 16 vCPUs, summing to 10 min."]}}